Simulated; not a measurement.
{"formula": "Pd5Sn7", "space_group": "C2", "property": "orbital make-up of the electronic states", "method": {"name": "r²SCAN, with Löwdin's projections of the states", "program": "our DFT code", "known_error": "In our tests on 61 crystals, our DFT code and VASP agreed within 0.05 eV on a centre and 1 point on a share nine times in ten, but another choice of orbitals often changes a share by 10 to 60% of itself, and typically moves a centre by 0.1 eV, or by 0.3 for an early metal's d and 0.7 for a metal's p."}, "notes": ["Our DFT code projects the states on free atoms' orbitals, made orthogonal by Löwdin's method, and our own script averages over energy, so counts and shares are approximate.", "A shell's centre is the mean energy of the middle 80% of its filled states, over all its element's atoms, and its marks are the means around their 10% and 90% points. Its count includes its share of the bonds, so a formally empty shell has one too.", "Energies are from the Fermi level, and states are counted down to −12 eV, or −17 for Sn 5s and Sn 5p. A shell may have gaps between its marks, so its centre is a mean and needn't be a level. Weight in a distant band can pull a mark far out, and the centre too.", "Densities of states are of both spins, and are converged to about 5%, except beside narrow peaks and in dips. Those at the Fermi level are averaged over about 0.1 eV, so beside a steep edge they take in its tail.", "The rest of the states lies in shells that aren't named, such as most elements' outer s, or in no orbital, as between the atoms. Most metals' empty p shells aren't projected on, so their neighbours' counts and shares take in part of that weight.", "These states are calculated without spin–orbit coupling, which would split Sn 5p."], "structure": {"cell": {"a": 13.134, "b": 4.364, "c": 9.601, "beta": 111.33}, "sites": [["Pd", "2a", 0, 0, 0], ["Pd", "4c", 0.1167, 0.0242, 0.3194], ["Pd", "4c", 0.1289, 0.0114, 0.8057], ["Sn", "2b", 0, 0.8577, 0.5], ["Sn", "4c", 0.0066, 0.5096, 0.8246], ["Sn", "4c", 0.2295, 0.0132, 0.1189], ["Sn", "4c", 0.2463, 0.0279, 0.6198]], "relaxed_in": "r²SCAN", "starting_structure": "a calculated one from the Materials Project"}, "values": {"filled_shells": {"Pd 4d": {"electrons_per_atom": 9.3, "centre_eV": -3.67, "lower_mark_eV": -5.3, "upper_mark_eV": -2.1}, "Sn 5s": {"electrons_per_atom": 1.5, "centre_eV": -7.4, "lower_mark_eV": -9.9, "upper_mark_eV": -1.7}, "Sn 5p": {"electrons_per_atom": 2.5, "centre_eV": -3.5, "lower_mark_eV": -7.5, "upper_mark_eV": -0.7}}, "states_at_the_fermi_level_per_eV_per_atom": 0.33, "mean_states_per_eV_per_atom_in_ranges_from_the_fermi_level": {"−1.5 to 0 eV": 0.42, "−0.3 to 0 eV": 0.33, "0 to 0.3 eV": 0.35, "0 to 1.5 eV": 0.37}, "shares_at_the_fermi_level_percent": {"Sn 5p": 57, "Pd 4d": 23, "Sn 5s": 14, "the rest": 6}, "states_at_the_fermi_level_per_eV_per_atom_of_its_element": {"Pd 4d": 0.18, "Sn 5s": 0.081, "Sn 5p": 0.32}}, "ground_state": {"method": "r²SCAN", "program": "our DFT code", "energy_above_hull_meV_per_atom": 43, "magnetic_order": "none"}, "notes_on_the_results": {"notes": ["Within 1.5 eV of the Fermi level the density of states, per eV and atom and averaged over about 0.1 eV, is highest (0.52) at −1.35 eV. Within 1.5 eV of the Fermi level it is lowest (0.33) at −0.05 eV."]}, "run_times": {"this_property": ["Our DFT code, r²SCAN single point with density of states (12 atoms, 324 k-points, 2,048-point k-mesh for the density of states): 6.0 min on 16 vCPUs (Intel Xeon)."]}}